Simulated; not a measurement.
{"series": "Loss of NMe2 from Ti(NMe2)ₙ(OiPr)₄₋ₙ as a radical, in the gas", "what_changes": "the number of NMe2 ligands, n", "about": "These values are gathered from the members' own records, and the series may have further members that aren't given here. A pair of members is compared in the methods that have both. The methods disagree on it if two put it in opposite orders, each by more than any stated margin, and it's otherwise too close to tell if one is within that margin. Signs are counted likewise. A percentage is null where the mean size is within the margin. Agreement between methods doesn't show that they're right.", "quantities": [{"quantity": "the reaction's enthalpy at 298 K, in kJ/mol", "methods_and_checks": ["Single points, in Gaussian bases, on PBE0-D3(BJ) structures, with shared vibrational and spin–orbit terms. CCSD(T) is in a triple-zeta basis, with MP2's correction to quadruple zeta. A member may never have been made. The check that follows covers only the members that are marked as within it. On 30 measured transition metals' bond enthalpies (nearly all to F, Cl or methyl, and none of them to Zr or Hf), ωB97M-V is off by a mean of 18 kJ/mol (4.8%), and passes the marks that were set beforehand."], "members": [{"member": "Ti(NMe2)(OiPr)3", "ωB97M-V": 287.4, "PBE0-D3(BJ)": 289.7, "r²SCAN-D4": 301.8, "ωB97M(2)": 307.0}, {"member": "Ti(NMe2)2(OiPr)2", "note": "ωB97M-V's reaction energy is 29 kJ/mol below CCSD(T)'s 331 (both electronic), so the main value is unsure.", "ωB97M-V": 291.3, "PBE0-D3(BJ)": 292.2, "r²SCAN-D4": 302.1, "ωB97M(2)": 312.4, "CCSD(T)": 320.6}, {"member": "Ti(NMe2)3(OiPr)", "note": "ωB97M-V's reaction energy is 32 kJ/mol below CCSD(T)'s 351 (both electronic), so the main value is unsure.", "ωB97M-V": 307.9, "PBE0-D3(BJ)": 308.3, "r²SCAN-D4": 318.4, "ωB97M(2)": 332.9, "CCSD(T)": 340.4}, {"member": "Ti(NMe2)4", "note": "ωB97M-V's reaction energy is 34 kJ/mol below CCSD(T)'s 361 (both electronic), so the main value is unsure.", "ωB97M-V": 316.8, "PBE0-D3(BJ)": 316.2, "r²SCAN-D4": 323.8, "ωB97M(2)": 342.7, "CCSD(T)": 350.7}], "agreement": {"margin": 4.0, "all methods": {"on_each_member's_sign": {"agree": 4, "disagree": 0}, "on_each_pair's_order": {"agree": 5, "disagree": 0, "too_close_to_tell": 1}}, "PBE0-D3(BJ) against ωB97M-V": {"on_each_member's_sign": {"agree": 4, "disagree": 0}, "on_each_pair's_order": {"agree": 5, "disagree": 0, "too_close_to_tell": 1}, "mean_difference": 0.75, "mean_absolute_difference_as_percent_of_the_mean_size": 0.3, "mean_absolute_difference_in_changes_between_members_as_percent_of_their_mean_size": 8.8}, "r²SCAN-D4 against ωB97M-V": {"on_each_member's_sign": {"agree": 4, "disagree": 0}, "on_each_pair's_order": {"agree": 5, "disagree": 0, "too_close_to_tell": 1}, "mean_difference": 10.7, "mean_absolute_difference_as_percent_of_the_mean_size": 3.5, "mean_absolute_difference_in_changes_between_members_as_percent_of_their_mean_size": 21.5}, "ωB97M(2) against ωB97M-V": {"on_each_member's_sign": {"agree": 4, "disagree": 0}, "on_each_pair's_order": {"agree": 5, "disagree": 0, "too_close_to_tell": 1}, "mean_difference": 22.9, "mean_absolute_difference_as_percent_of_the_mean_size": 7.6, "mean_absolute_difference_in_changes_between_members_as_percent_of_their_mean_size": 21.8}, "CCSD(T) against ωB97M-V": {"on_each_member's_sign": {"agree": 3, "disagree": 0}, "on_each_pair's_order": {"agree": 3, "disagree": 0}, "mean_difference": 31.9, "mean_absolute_difference_as_percent_of_the_mean_size": 10.4, "mean_absolute_difference_in_changes_between_members_as_percent_of_their_mean_size": 18.0}}}, {"quantity": "the length of the bond that breaks, in Å", "methods_and_checks": ["Relaxed in PBE0-D3(BJ), in the DFT code. On 33 measured gas-phase bond lengths, PBE0-D3(BJ) is off by a mean of 0.009 Å (0.5%), and passes the marks that were set beforehand."], "members": [{"member": "Ti(NMe2)(OiPr)3", "PBE0-D3(BJ)": 1.888}, {"member": "Ti(NMe2)2(OiPr)2", "PBE0-D3(BJ)": 1.899}, {"member": "Ti(NMe2)3(OiPr)", "PBE0-D3(BJ)": 1.899}, {"member": "Ti(NMe2)4", "PBE0-D3(BJ)": 1.903}]}]}